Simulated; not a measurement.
{"formula": "Cr5Ta3N4", "space_group": "P4mm", "property": "orbital make-up of the electronic states", "method": {"name": "r²SCAN, with Löwdin's projections of the states", "program": "our DFT code", "known_error": "In our tests on 61 crystals, our DFT code and VASP agreed within 0.05 eV on a centre and 1 point on a share nine times in ten, but another choice of orbitals often changes a share by 10 to 60% of itself, and typically moves a centre by 0.1 eV, or by 0.3 for an early metal's d and 0.7 for a metal's p."}, "notes": ["Our DFT code projects the states on free atoms' orbitals, made orthogonal by Löwdin's method, and our own script averages over energy, so counts and shares are approximate.", "A shell's centre is the mean energy of the middle 80% of its filled states, over all its element's atoms, and its marks are the means around their 10% and 90% points. Its count includes its share of the bonds, so a formally empty shell has one too.", "What a shell has below the lowest energy that is counted, as in the 2s bands of N, O and F, is left out, so its count can be short.", "Energies are from the Fermi level, and states are counted down to −12 eV. A shell may have gaps between its marks, so its centre is a mean and needn't be a level. Weight in a distant band can pull a mark far out, and the centre too.", "Densities of states are of both spins, and are converged to about 5%, except beside narrow peaks and in dips. Those at the Fermi level are averaged over about 0.1 eV, so beside a steep edge they take in its tail.", "The rest of the states lies in shells that aren't named, such as most elements' outer s, or in no orbital, as between the atoms. Most metals' empty p shells aren't projected on, so their neighbours' counts and shares take in part of that weight.", "These states are calculated without spin–orbit coupling, which would split Ta 5d.", "The remaining notes are on the crystal's structure and ground state.", "r²SCAN can give a metal moments that are too large, or that the real one lacks, and can choose the wrong order.", "r²SCAN puts the magnetic metals Cr, Fe and Co too low in energy beside many of their compounds, so this crystal's energy above the hull may be too high."], "caution": "The crystal's structure or ground state is in some doubt; see the notes after the results.", "structure": {"cell": {"a": 2.997, "c": 14.641}, "sites": [["Cr", "1a", 0, 0, 0], ["Cr", "1a", 0, 0, 0.2088], ["Cr", "1a", 0, 0, 0.4938], ["Cr", "1b", 0.5, 0.5, 0.0894], ["Cr", "1b", 0.5, 0.5, 0.5822], ["Ta", "1a", 0, 0, 0.7], ["Ta", "1b", 0.5, 0.5, 0.3722], ["Ta", "1b", 0.5, 0.5, 0.8811], ["N", "1a", 0, 0, 0.3532], ["N", "1a", 0, 0, 0.8578], ["N", "1b", 0.5, 0.5, 0.2213], ["N", "1b", 0.5, 0.5, 0.7244]], "relaxed_in": "r²SCAN", "starting_structure": "a calculated one from the Materials Project"}, "values": {"filled_shells": {"Cr 3d": {"electrons_per_atom": 4.9, "centre_eV": -2.57, "lower_mark_eV": -5.0, "upper_mark_eV": -1.1}, "Ta 5d": {"electrons_per_atom": 3.4, "centre_eV": -4.49, "lower_mark_eV": -8.0, "upper_mark_eV": -1.1}, "N 2p": {"electrons_per_atom": 4.2, "centre_eV": -6.14, "lower_mark_eV": -8.3, "upper_mark_eV": -2.9}}, "states_at_the_fermi_level_per_eV_per_atom": 0.26, "mean_states_per_eV_per_atom_in_ranges_from_the_fermi_level": {"−1.5 to 0 eV": 0.37, "−0.3 to 0 eV": 0.29, "0 to 0.3 eV": 0.32, "0 to 1.5 eV": 0.73}, "shares_at_the_fermi_level_percent": {"Cr 3d": 57, "Ta 5d": 34, "N 2p": 6, "the rest": 3}, "states_at_the_fermi_level_per_eV_per_atom_of_its_element": {"Cr 3d": 0.37, "Ta 5d": 0.36, "N 2p": 0.045}}, "ground_state": {"method": "r²SCAN", "program": "our DFT code", "energy_above_hull_meV_per_atom": 69, "magnetic_order": "ferrimagnetic", "kind_of_order_is_decided_in_this_method": false}, "notes_on_the_results": {"notes": ["Within 1.5 eV of the Fermi level the density of states, per eV and atom and averaged over about 0.1 eV, is highest (1.21) at +1.00 eV. Within 1.5 eV of the Fermi level it is lowest (0.20) at −0.75 eV.", "The remaining notes are on the crystal's structure and ground state.", "The magnetic order is undecided, since the lowest states are too close to rank with confidence."]}, "run_times": {"this_property": ["Our DFT code, r²SCAN single point with density of states (12 atoms, 432 k-points, 2,420-point k-mesh for the density of states, spin-polarised): 84 s on 16 vCPUs (AMD EPYC)."]}}